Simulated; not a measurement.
{"formula": "LiTiS2", "space_group": "R-3m", "property": "magnetic moments under pressure", "method": {"name": "r²SCAN, from cells of slightly less and more volume with the shape and atoms relaxed, at 0 K", "program": "dft", "known_error": "In our tests of r²SCAN on three strongly magnetic metals, the net moment's fall with pressure was within 12% of the measured one in two of them, but three times too small in YFe₂, and in 29 crystals whose d ln m/d ln V was 1 or more, another meta-GGA found no magnetic order in half, and typically differed by a factor of two in the rest."}, "notes": ["The remaining notes are on the crystal's structure and ground state.", "A real form can lie above another if it is made at high pressure or temperature. DFT can also misrank two forms, as r²SCAN puts rutile above anatase, and hcp Co above bcc.", "Without a U, r²SCAN can turn an insulating sulfide or selenide with moments into a metal, as r²SCAN did GaV₄S₈ in our tests, though most such metals had no gap in HSE06 either.", "r²SCAN can give a metal moments that are too large, or that the real one lacks, and can choose the wrong order."], "structure": {"cell": {"a": 3.516, "c": 18.205}, "sites": [["Li", "3a", 0, 0, 0], ["Ti", "3b", 0, 0, 0.5], ["S", "6c", 0, 0, 0.2452]], "relaxed_in": "r²SCAN", "starting_structure": "a calculated one from the Materials Project"}, "values": {"log_moment_slope_with_log_volume": 0.31, "hydrostatic_bulk_modulus_GPa": 64.7}, "ground_state": {"method": "r²SCAN", "program": "dft", "energy_above_hull_meV_per_atom": 7, "magnetic_order": "antiferromagnetic"}, "notes_on_the_results": {"notes": ["With 2% less and more volume (steps of 0.02 in ln V), and the shape and atoms relaxed, in the same magnetic order, the pressure changes by +1.35 and −1.23 GPa, which is a bulk modulus of 64.7 GPa. Each 1% of volume changes a by 0.28% and c by 0.45%.", "The integral of the spin density's size, which is 0.28 μB per atom, changes by −0.66% when squeezed and by +0.59% when stretched, so d ln m/d ln V is 0.31.", "The remaining notes are on the crystal's structure and ground state.", "The crystal lies 7 meV per atom above another structure of this formula, a measured one (COD 1529788) in space group P-3m1."]}, "run_times": {"this_property": ["r²SCAN relaxation in a fixed cell, 5 runs (8 atoms, 784 k-points, spin-polarised): from 9 s (1 step) to 16 s (3 steps) on 16 vCPUs (AMD EPYC), summing to 61 s."]}}